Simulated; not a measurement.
{"formula": "Ba4PdBi", "space_group": "C2/c", "property": "relaxed structure and formation energy", "method": {"name": "r²SCAN", "program": "dft", "known_error": "On alloys and other crystals with few anions or none in our tests, it missed measured formation enthalpies by 0.05 eV per atom and volumes by 1.5% on average. Its competing phases and elements may have used any of our builds. Put on one zero, their energies agreed within 0.13 meV per atom in nine of ten, but about one magnetic run in fifty ended in another state."}, "notes": ["The values with spin–orbit coupling rest on a further run, with no atom moved and the spins started along c. All the others leave it out.", "The hull is built from a list of measured and predicted phases of these elements, in the same method. Most of those were relaxed by a learned potential and then loosely by DFT, which in a few left the potential's cell as it was.", "In our tests the cohesive energies of 22 transition metals missed by 0.4 eV per atom on average, and a compound carries its elements' errors in proportion.", "Without spin–orbit coupling, which lowers free atoms of Tl, Pb, Bi and Po, the cohesive energy is too high.", "The states at the Fermi level are averaged over about 0.1 eV.", "A label such as Ba1 counts that element's sites, in the structure's order.", "The formation energy is relative to bcc Ba, fcc Pd (ferromagnetic in r²SCAN, unlike the real metal; the moments lower that metal by about 10 meV per Pd atom) and rhombohedral Bi.", "Our list of phases has no other structure of this formula, so none was compared."], "caution": "Some of these results are doubtful; see the notes after them.", "structure": {"cell": {"a": 10.513, "b": 16.879, "c": 8.049, "beta": 126.96}, "sites": [["Ba", "8f", 0.1468, 0.2126, 0.1462], ["Ba", "8f", 0.2544, 0.4691, 0.2602], ["Pd", "4e", 0, 1.0774, 0.25], ["Bi", "4e", 0, 0.6258, 0.25]], "relaxed_in": "r²SCAN", "before_relaxation": {"source": "a calculated one from the Alexandria database", "space_group": "C2/c", "cell": {"a": 10.744, "b": 15.617, "c": 7.822, "beta": 124.13}, "sites": [["Ba", "8f", 0.118, 0.1797, 0.0948], ["Ba", "8f", 0.217, 0.4444, 0.2888], ["Pd", "4e", 0, 1, 0.25], ["Bi", "4e", 0, 0.6338, 0.25]]}}, "values": {"formation_energy_eV_per_atom": -0.657, "energy_above_hull_meV_per_atom": 81, "cohesive_energy_eV_per_atom": 3.08, "band_gap_eV": 0.0, "states_at_fermi_level_per_eV_per_atom": 0.65, "unenhanced_sommerfeld_coefficient_mJ_per_K2_per_mol_of_atoms": 1.53, "density_g_per_cm3": 5.03, "volume_Å3_per_atom": 47.56, "magnetic_order": "ferromagnetic", "kind_of_order_is_decided_in_this_method": false, "net_moment_μB_per_formula_unit": 0.42, "formation_energy_with_spin_orbit_eV_per_atom": -0.649, "band_gap_with_spin_orbit_eV": 0.0, "states_at_fermi_level_with_spin_orbit_per_eV_per_atom": 0.65, "dimensions_of_bonding": 3, "is_polar": false, "nearest_neighbours_Å": {"Ba–Pd": 3.14, "Ba–Bi": 3.59}, "neighbours": {"Ba1": "1 Pd at 3.14 Å and 2 Bi at 3.59 and 3.75 Å", "Ba2": "2 Pd at 3.20 and 3.25 Å (96° apart), 2 Bi at 3.66 and 3.73 Å and 3 Ba (2 at 4.16 and 1 at 4.19 Å)", "Pd": "6 Ba (2 at 3.14, 2 at 3.20 and 2 at 3.25 Å)", "Bi": "8 Ba at 3.59 to 3.75 Å"}, "lowest_mixture_of_other_formulas": [{"formula": "Ba5Bi3", "space_group": "P6_3/mcm", "share_of_atoms": 0.444, "formation_energy_eV_per_atom": -1.145, "structure_is_from": "the Materials Project"}, {"formula": "Ba2Pd", "space_group": "R3m", "share_of_atoms": 0.375, "formation_energy_eV_per_atom": -0.452, "structure_is_from": "OQMD"}, {"formula": "Ba10Pd3", "space_group": "C2", "share_of_atoms": 0.181, "formation_energy_eV_per_atom": -0.328, "structure_is_from": "our own calculations"}], "energy_above_that_mixture_meV_per_atom": 81}, "notes_on_the_results": {"notes": ["DFT reaches this structure both by itself and after a learned potential has taken the relaxation's first steps. No distortion of lower symmetry was looked for, except any that an order of spins or orbitals brings, so the crystal may be unstable against one.", "The crystal's relaxation moved far from the starting structure.", "The magnetic order is undecided, since no order with opposed spins was tried. DFT often gives a metal weak moments that the real one lacks, so this one's may not be real."]}, "run_times": {"relaxation_and_ground_state": ["The learned potential PET-MAD, first guess at the structure, which DFT may not use (12 atoms): 11 s on 4 vCPUs (Intel Xeon).", "r²SCAN single point, 4 runs (12 atoms): from 27 s (60 k-points, light settings) to 78 s (3×3×3 k-mesh, spin-polarised) on 4 vCPUs (Intel Xeon), summing to 3.5 min.", "r²SCAN single point, 3 runs (12 atoms, 60 k-points, spin-polarised, light settings): 20 to 31 s each on 16 vCPUs (Intel Xeon), summing to 77 s.", "r²SCAN relaxation, 9 runs (12 atoms): from 28 s (175 k-points, 2 steps) to 5.5 min (175 k-points, spin-polarised, 6 steps) on 16 vCPUs (Intel Xeon), summing to 15 min.", "r²SCAN single point with band energies, 2 runs (12 atoms, 175 k-points, bands at 125 k-points, spin-polarised): 2.2 to 2.8 min each on 16 vCPUs (Intel Xeon).", "r²SCAN single point with band energies (12 atoms, 175 k-points, bands at 125 k-points, spin-polarised): 21 min on 16 vCPUs (Intel Xeon).", "r²SCAN single point with density of states (12 atoms, 36 k-points, 288-point k-mesh for the density of states, spin-polarised): 72 s on 16 vCPUs (Intel Xeon).", "r²SCAN+SOC single point with density of states (12 atoms, 36 k-points, 288-point k-mesh for the density of states): 8.4 min on 16 vCPUs (Intel Xeon).", "Together these used 14 vCPU-hours."]}}